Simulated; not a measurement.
{"material": "amorphous Ag₁₂Te₈₈", "family": "selector and phase-change alloys", "design": {"base": "Te", "second": "Ag", "second_percent": 12, "third": null, "third_percent": 0, "fourth": null, "fourth_percent": 0}, "nominal_atomic_percent": {"Ag": 12.0, "Te": 88.0}, "method": "One cell of this glass, which learned potentials quenched from the melt and DFT then relaxed. One cell's values scatter about the glass's. The melts were cooled under a load, which was chosen to bring six trial glasses near their measured densities. So fast a quench leaves more disorder than a real glass has, and the composition may really crystallise or unmix. VASP then calculated the cells in r²SCAN+rVV10 at one k-point, without spin. A cell counts as relaxed if no force is over 0.15 eV/Å. A learned potential proposes how the ions follow a strain or a field, and directions in which it slides are pinned. That can leave one cell's modulus a fifth too high. The moduli are Voigt's averages, an upper bound. Neighbours are counted within 0.4 Å of the sum of their covalent radii but not across four-membered rings, and their means are over the atoms. The mean bond length averages each kind of bond's median. The formation energy is from the elements' crystals and molecules, whose runs had their own cutoff and k-meshes, with no correction. The electrons' responses are plain r²SCAN's. The spectrum is of independent electrons on a finer mesh, with the empty bands raised by HSE06's shift. Tauc's line is fitted where α is 100,000 to 400,000 per cm. The index is at 1550 nm, from that spectrum alone. The index leaves out the defects' absorption, below the Tauc gap or under 0.25 eV in r²SCAN. A nearly gapless cell's index can be a fifth from the others'.", "check_against_measurements": {"summary": "Against measurements on chalcogenide films and glasses, this method's mean error, and its root-mean-square error in a change, were: density 3% low and 4% (32 cases, and 1 with no value); Young's modulus 14% low and 20% (32 cases); index 7% high and 11% (18 cases); dielectric constant κ 4% high and 24% (8 cases, and 2 with no value); Tauc gap 22% low and 29% (27 cases). Over amorphous materials of all sorts, they were 1% high and 2% for 50 bond lengths, and 1% high and 13% for 53 coordination numbers. Between like materials the Tauc gap did no better than predicting no change. There were too few cases to judge dielectric constant κ. No formation energy or thermal conductivity was compared.", "properties": {"density": {"bar": "met", "least_change_taken_as_resolved": "10%"}, "Young's modulus": {"bar": "missed, with an error in a change of 20%, against a bar of 13% and 44% for predicting no change", "least_change_taken_as_resolved": "22%"}, "refractive index": {"bar": "missed, with an error in a change of 11%, against a bar of 3.5% and 22% for predicting no change", "least_change_taken_as_resolved": "13%"}, "mean bond length": {"bar": "missed, with an error in a change of 2.7% among films, against a bar of 2% and 22% for predicting no change", "least_change_taken_as_resolved": "4%"}, "mean coordination number": {"bar": "missed, with an error in a change of 13% (15% among films), against a bar of 10% and 69% for predicting no change", "least_change_taken_as_resolved": "17%"}}, "failed": {"Tauc gap, between like materials": "an error in a change of 29%, against a bar of 9% and 24% for predicting no change"}}, "atoms_in_the_cell": {"Ag": 12, "Te": 88}, "density_g_per_cm3": 6.246, "mean_coordination": 3.02, "mean_bond_length_angstrom": 2.866, "formation_energy_ev_per_atom": 0.094, "refractive_index": 5.48, "hse06_gap_between_levels_at_gamma_ev": 0.251, "failures": ["It gave no response to a field. Its gap in r²SCAN is under 0.25 eV, which is too narrow for a finite field.", "It gave no elastic constants. The learned potential, which proposes the ions' moves, kept sliding into other minima."], "structure_from_the_learned_potential": {"cubic_cell_side_angstrom": 14.707, "positions_angstrom": {"Ag": [[0.815, 2.326, 9.461], [4.057, 11.555, 0.85], [11.372, 5.843, 0.844], [12.184, 11.147, 11.663], [13.139, 13.043, 8.281], [0.461, 10.116, 9.086], [4.151, 14.66, 10.778], [9.825, 7.934, 12.118], [0.529, 8.051, 4.794], [9.933, 3.74, 3.766], [11.565, 10.589, 4.632], [3.703, 2.252, 1.906]], "Te": [[8.53, 11.331, 0.299], [0.099, 10.113, 11.807], [4.506, 6.033, 0.033], [9.875, 2.252, 6.176], [8.239, 8.162, 5.925], [2.251, 0.739, 14.654], [5.275, 3.36, 14.506], [6.902, 1.461, 7.505], [1.995, 2.652, 4.207], [10.097, 9.044, 14.674], [6.543, 11.955, 7.628], [9.8, 8.528, 3.576], [9.944, 13.282, 11.781], [3.736, 9.045, 8.269], [11.818, 11.634, 14.405], [11.302, 4.268, 7.832], [2.791, 8.945, 14.627], [2.236, 11.514, 2.891], [2.619, 8.646, 3.026], [6.138, 9.827, 0.063], [9.763, 6.921, 9.423], [7.709, 0.762, 2.888], [10.008, 10.659, 7.01], [3.15, 3.08, 8.246], [1.539, 6.21, 11.813], [7.684, 11.312, 4.894], [12.658, 7.289, 12.062], [1.8, 6.164, 8.958], [3.317, 8.617, 11.816], [8.769, 10.316, 10.656], [8.27, 14.562, 9.737], [8.4, 5.451, 12.744], [10.066, 0.177, 1.172], [13.341, 9.16, 2.991], [1.087, 12.368, 13.011], [3.235, 2.523, 12.628], [13.917, 1.24, 7.477], [11.765, 1.953, 9.561], [11.581, 9.784, 9.239], [6.572, 11.546, 12.028], [1.055, 6.506, 0.247], [13.796, 4.076, 6.594], [6.552, 1.315, 11.481], [11.955, 2.137, 2.571], [5.206, 10.001, 4.165], [2.081, 5.937, 5.811], [4.979, 2.05, 4.43], [7.286, 8.248, 9.169], [0.196, 3.545, 11.862], [4.303, 0.552, 8.023], [12.798, 14.336, 14.356], [3.332, 5.53, 2.72], [4.102, 13.502, 13.589], [9.189, 2.434, 14.168], [8.44, 5.335, 5.843], [14.131, 4.054, 3.242], [5.915, 5.138, 4.041], [13.207, 7.769, 0.062], [0.972, 10.357, 6.378], [4.547, 4.651, 10.355], [11.969, 3.338, 14.589], [4.523, 7.118, 6.304], [6.408, 5.181, 8.14], [10.423, 13.357, 7.751], [4.728, 11.91, 10.027], [6.076, 13.197, 2.392], [5.734, 6.945, 12.101], [6.562, 0.138, 14.056], [7.778, 3.861, 1.821], [9.059, 14.269, 5.283], [14.03, 7.521, 8.852], [0.914, 0.274, 5.191], [0.215, 3.641, 0.536], [13.035, 7.092, 6.237], [13.726, 12.179, 5.623], [4.146, 14.029, 4.318], [11.333, 13.444, 3.784], [1.169, 12.814, 8.748], [1.237, 14.468, 10.936], [11.458, 6.242, 3.62], [6.449, 8.292, 2.378], [12.198, 4.425, 11.513], [12.516, 14.027, 10.929], [3.951, 11.447, 6.716], [8.606, 4.309, 9.763], [14.106, 13.951, 2.112], [14.516, 11.148, 1.335], [8.634, 6.361, 0.684]]}}, "structure_relaxed_by_dft": {"cubic_cell_side_angstrom": 14.932, "positions_angstrom": {"Ag": [[0.901, 2.383, 9.634], [4.132, 11.736, 0.849], [11.522, 5.951, 0.795], [12.288, 11.389, 11.934], [13.38, 13.577, 8.265], [0.636, 10.279, 9.197], [4.516, 14.817, 10.818], [9.773, 8.082, 12.283], [0.574, 8.168, 4.789], [10.085, 3.732, 3.905], [11.86, 10.37, 4.866], [3.887, 2.546, 1.825]], "Te": [[8.646, 11.439, 0.528], [0.027, 10.556, 11.925], [4.601, 6.213, 14.845], [10.3, 2.071, 6.284], [8.404, 8.035, 5.99], [2.326, 0.93, 14.841], [5.324, 3.533, 14.523], [7.278, 1.39, 7.644], [1.959, 2.657, 4.182], [10.079, 9.116, 14.859], [6.652, 11.889, 8.028], [9.987, 8.621, 3.658], [10.431, 13.564, 12.082], [3.524, 8.964, 8.323], [12.102, 11.695, 14.865], [11.221, 4.458, 7.679], [2.748, 9.026, 14.814], [2.371, 11.587, 2.956], [2.653, 8.562, 2.901], [6.23, 10.062, 0.09], [9.819, 7.039, 9.67], [7.873, 0.731, 3.264], [10.359, 10.598, 7.235], [3.297, 3.137, 8.453], [1.511, 6.449, 11.797], [7.634, 11.359, 5.19], [12.609, 7.659, 12.136], [1.861, 6.208, 8.951], [3.363, 8.741, 11.908], [8.817, 10.333, 10.869], [8.529, 14.771, 10.004], [8.469, 5.583, 12.927], [10.285, 0.091, 1.563], [13.61, 9.259, 3.016], [0.966, 12.866, 13.087], [3.242, 2.617, 12.796], [14.147, 1.483, 7.584], [11.774, 2.161, 9.869], [11.848, 9.811, 9.5], [6.936, 11.849, 12.362], [0.866, 6.552, 0.095], [13.864, 4.394, 6.719], [6.813, 1.267, 11.748], [12.259, 2.286, 2.717], [5.298, 10.131, 4.361], [2.067, 6.022, 5.728], [4.933, 2.138, 4.401], [7.264, 8.43, 9.189], [0.128, 3.725, 11.957], [4.601, 0.669, 8.127], [12.908, 14.39, 0.07], [3.234, 5.589, 2.495], [3.974, 13.737, 13.846], [9.292, 2.345, 14.651], [8.298, 5.265, 5.741], [14.335, 4.276, 3.346], [5.804, 5.278, 4.006], [13.304, 7.926, 14.809], [1.013, 10.587, 6.38], [4.638, 4.837, 10.494], [12.072, 3.327, 14.877], [4.585, 7.126, 6.159], [6.379, 5.396, 8.275], [10.676, 13.3, 7.974], [4.921, 12.03, 10.502], [6.117, 13.646, 2.339], [5.808, 7.197, 12.21], [6.508, 0.084, 14.385], [8.018, 3.795, 1.82], [9.36, 14.269, 5.47], [14.374, 7.725, 8.953], [0.727, 0.47, 5.351], [0.077, 3.824, 0.554], [13.29, 7.343, 6.375], [13.808, 12.229, 5.732], [4.13, 14.336, 4.223], [11.244, 13.157, 3.704], [1.086, 13.02, 8.729], [1.626, 14.711, 10.83], [11.633, 6.332, 3.603], [6.49, 8.488, 2.435], [12.334, 4.391, 11.603], [12.779, 14.667, 11.026], [4.098, 11.483, 7.071], [8.65, 4.465, 9.869], [14.864, 13.782, 2.14], [0.005, 11.161, 1.237], [8.739, 6.365, 0.699]]}}, "run_times": ["melt and quench on the learned potential PET-MAD-S 1.6 (with VASP's single points, to correct its pressure), 6 runs (100 atoms): 3,008 to 6,218 s each on 4 vCPUs (AMD EPYC, Intel Xeon).", "r²SCAN+rVV10 relaxation in VASP, 6 runs (100 atoms): 990 to 3,368 s each on 16 vCPUs (AMD EPYC, Intel Xeon).", "a step, with no result, 4 runs: 112 to 160 s each on 16 vCPUs (AMD EPYC, Intel Xeon).", "r²SCAN+rVV10 elastic constants in VASP, 5 runs (100 atoms): 1,207 to 3,650 s each on 16 vCPUs (AMD EPYC, Intel Xeon).", "HSE06 levels in VASP, 4 runs (100 atoms): 255 to 461 s each on 16 vCPUs (AMD EPYC, Intel Xeon).", "r²SCAN optical spectrum in VASP, 4 runs (100 atoms): 806 to 1,224 s each on 16 vCPUs (AMD EPYC).", "r²SCAN+rVV10 elastic constants in VASP, with no result: 443 s on 16 vCPUs (AMD EPYC)."]}